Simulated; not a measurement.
{"step": "Si3H8* → SiH3SiH2* + SiH3*", "covered_by": "Cl*, 10 in the cell, or 8.5 a nm²", "face": "CoSi(100)", "about": "Part of a network of reactions for the thermal atomic layer deposition of CoSi on itself. The slab was cut from the crystal at rev-vdW-DF2's lattice (a = 4.419 Å), and is 7.5 Å thick, with its lowest 50% of atoms held and Co and Si outermost. In rev-vdW-DF2 it had the lowest surface energy, by only 1 to 3%, of 29 endings of 6 low-index faces that aren't polar, each in its smallest cell, at chemical potentials midway between those of the film's equilibria with its two neighbouring solids. In rev-vdW-DF2's tests of this slab with Cl, CO and an adatom, a finer k-mesh than the energies' moved an energy of adsorption by up to 0.008 eV (0.5%), a wider cell (where the site was the same) by 0.005 eV (0.3%), and more held layers by 0.01 eV (0.7%), where the percentages are of those energies' mean size. The clean slab has no moment in rev-vdW-DF2, but r²SCAN+rVV10 has a magnetic state that is 20 meV an atom lower, which isn't used.", "method": "Plane-wave PAW DFT in our DFT code. rev-vdW-DF2 made the structures and vibrations, from starts that learned potentials proposed, and r²SCAN+rVV10, optB88-vdW and RPBE are single points on those structures. optB88-vdW is close kin to rev-vdW-DF2, so their agreement shows little. RPBE has no dispersion, so it binds large fragments too weakly, to the slab and to each other. A star marks what is adsorbed. Energies are electronic, with no zero-point energy unless they say so. PET-MAD ran with D3 dispersion. The slab is Co48Si48, with its lowest 48 atoms held, in a cell of 1.17 nm² by 27.5 Å, with a dipole correction. Its k-mesh is 2×2 shifted for structures and 3×3 for energies, which are extrapolated from a Gaussian smearing of 0.2 eV. Each energy had a search for lower electronic states. rev-vdW-DF2's also tested for a magnet, and the other methods have spin only where it found one. In a bond or a structure the slab's atoms are marked (s) and the layer's (l), and z is from the slab's highest atom under the layer alone. Atoms count as bonded within 1.22 times the sum of their covalent radii plus 0.1 Å, and hollows of different stacking aren't told apart. Wavenumbers are with the slab held still, so by the reduced mass the stretch of a bond to one of its atoms is too low, by up to about half where that atom is much the lighter. The layer is held still too, so the stretch of a heavy atom's bond to one of its light atoms can be several times too low. The layer's copies are spectators, and whatever the equation names is added to them. Every structure has that same count, which stay whole on the slab but are arranged anew, and its energy is taken against the layer alone, as its own search arranged it, which needn't be the lowest way. What is added can squeeze the spectators into the rest of a small cell, which can cost more than on a wide face at this coverage. Only a metal atom that is added, bare or in a complex, may bond to spectators, and not if one of its ligands is their like. Any other bond to one counts as another species, and so as another step. Whether such a layer would form, or last at a process's temperature, isn't tested here. Each reactant and product is at its lowest found, in a cell of its own with the whole layer. But Si3H8* was sought by landing the free molecule, so a lower form may lie behind a barrier. A path may pass through such a form, and the values still count from the given one.", "the_layer_alone_in_rev-vdW-DF2": {"copies_by_their_bonds": {"Cl to 1 Co and 1 Si": 8, "Cl to 1 Si": 2}, "it_rebuilds_the_face": "It moves atoms of the slab by up to about 1.1 Å."}, "search": "The learned potential PET-MAD began 36 scans and 80 guesses with the bonds half made, tried tops in 64 further arrangements of the spectators, and refined the lowest. DFT tried 1 of its lowest paths, and a lower one may exist. Moves between sites, of the spectators too, are taken to be faster than the step.", "known_errors": ["Against 15 barriers of small molecules on Ru, Rh, Ir and NiAl, derived from measurements (three are those of functionals that match molecular beams, one of them RPBE), the mean absolute error was 0.41 eV (46% of the mean size) in rev-vdW-DF2, 0.50 (55%) in r²SCAN+rVV10, 0.35 (39%) in optB88-vdW and 0.16 (18%) in RPBE. On average rev-vdW-DF2 put the 7 from the gas 0.56 eV (77%) too low, the 5 splittings on the surface 0.29 eV (31%) too low and the 3 recombinations 0.28 eV (22%) too high. In rev-vdW-DF2, 29 differences between them of over 0.2 eV (0.87 on average) were 58% off, and 86% had the right sign. So rev-vdW-DF2 missed our pass mark (0.2 eV and 25%, with differences under 50% off and 85% right in sign). RPBE met it. Trends between faces are barely tested. No measured case had a halogen, a precursor or a large ligand, or was on Mo or a silicide.", "That check is of clean faces. Among spectators only two values were checked, water's binding among O on Ru and CO's barrier to burning among O on Rh (with 0.44 of a layer, against the measured 0.5), and the mean absolute error was 0.18 eV (20% of the mean size) in rev-vdW-DF2, 0.33 (37%) in r²SCAN+rVV10, 0.18 (21%) in optB88-vdW and 0.27 (30%) in RPBE. These are too few for a pass.", "A lower arrangement may exist. A fragment that is no step's reactant has seldom had such a start.", "Of 161 random states and tops on covered faces, a search twice as long from another seed found one lower by over 0.1 eV for 29 (18%), by 1.12 eV at most, and only a higher one for 25. It found one for 1 of the 2 that had none.", "In 14 random cases with no spin in the narrower cells, VASP's r²SCAN+rVV10 gave the saddles' heights over their two ends within 0.008 eV of this program's on average (1.0% of their mean size), and 0.04 eV at worst."], "outcome": "On the lowest proposed path DFT found no saddle, and its products relaxed straight back to the reactants. The path may rise further, so the barrier is a lower bound for it. The top is no stationary point: DFT relaxed it with its reacting coordinates held where PET-MAD's path was highest, and with springs on any other bond within the adsorbate that was about to part.", "top_above_the_reactants_eV": {"covered": {"r²SCAN+rVV10": 3.02, "optB88-vdW": 2.7, "RPBE": 2.81}, "clean": {"rev-vdW-DF2": 0.4, "r²SCAN+rVV10": 0.49, "optB88-vdW": 0.37, "RPBE": 0.44}}, "top_above_the_free_molecule_eV": {"covered": {"r²SCAN+rVV10": 2.62, "optB88-vdW": 2.14, "RPBE": 3.05, "signs": "agree"}, "clean": {"rev-vdW-DF2": -3.07, "r²SCAN+rVV10": -3.52, "optB88-vdW": -2.78, "RPBE": -1.66}}, "top_above_the_products_eV": {"covered": {"r²SCAN+rVV10": 2.69, "optB88-vdW": 1.24, "RPBE": 0.0}, "clean": {"rev-vdW-DF2": 0.73, "r²SCAN+rVV10": 0.91, "optB88-vdW": 0.56, "RPBE": 0.7}}, "reaction_energy_eV": {"covered": {"rev-vdW-DF2": 0.61, "r²SCAN+rVV10": 0.32, "optB88-vdW": 1.46, "RPBE": 2.81, "range": "2.49 eV, 192% of their mean size (1.14 eV without RPBE)", "signs": "agree"}, "clean": {"rev-vdW-DF2": -0.33, "r²SCAN+rVV10": -0.43, "optB88-vdW": -0.19, "RPBE": -0.26}}, "rates": {"about": "By transition-state theory, at kT/h over the highest in free energy of the top and the two sides, with no tunnelling, diffusion or count of equivalent paths. Where two fragments meet, a constant is per site, and is to be multiplied by both coverages. The adsorbate's atoms vibrate harmonically on a rigid slab, with imaginary modes and those under 50 cm⁻¹ raised to that, which understates the entropy of what is loosely bound. They leave out the layer's own vibrations and the entropy of its arrangements.", "°C": [200, 300, 400], "forward": {"rev-vdW-DF2_zero_point_change_to_the_top_eV": -0.09, "rev-vdW-DF2_prefactor_over_the_top_at_300_°C_per_s": "2.2e+13", "log10_rate_constant_per_s": {"rev-vdW-DF2": [-14.8, -9.8, -6.2], "r²SCAN+rVV10": [-18.0, -12.4, -8.5], "optB88-vdW": [-14.6, -9.7, -6.2], "RPBE": [-21.8, -16.5, -12.8], "range": [7.2, 6.8, 6.6], "range_without_RPBE": [3.4, 2.7, 2.3]}}, "backward": {"rev-vdW-DF2_zero_point_change_to_the_top_eV": -0.17, "rev-vdW-DF2_prefactor_over_the_top_at_300_°C_per_s": "3.5e+17", "log10_rate_constant_per_s": {"rev-vdW-DF2": [-3.4, 0.5, 3.3], "r²SCAN+rVV10": [-9.7, -4.7, -1.2], "optB88-vdW": [5.7, 8.0, 9.7], "RPBE": [13.0, 13.1, 13.1], "range": [22.7, 17.8, 14.3], "range_without_RPBE": [15.4, 12.7, 10.9]}}, "from_the_gas": {"about": "Of an ideal gas that is trapped at every collision, and then either leaves or takes this step, on 15 sites a nm². It assumes a free way to where the path begins, which may be a ready hole in the layer, so the real chance may be orders of magnitude lower.", "collisions_per_site_and_s_at_10_Pa": [8400.0, 7600.0, 7000.0], "log10_chance_per_collision_if_the_way_in_is_free": {"rev-vdW-DF2": [-27.3, -22.8, -19.7], "r²SCAN+rVV10": [-30.6, -25.6, -22.0], "optB88-vdW": [-25.5, -21.4, -18.5], "RPBE": [-41.1, -35.2, -31.0], "range": [15.6, 13.8, 12.5], "range_without_RPBE": [5.1, 4.2, 3.5]}}}, "in_rev-vdW-DF2": {"apart": {"Si3H8*": "it lies clear of the slab", "SiH3SiH2*": "Si to 2 Co and 3 Si; H to 1 Co (×2); Si to 1 Co and 1 Si", "SiH3*": "Si to 2 Co and 3 Si; H to 1 Co"}, "along_the_path": {"before": {"eV_against_the_top_on_the_structures_mesh": -2.73, "parting_Si5–Si8_Å": 2.35, "bonded": "it lies clear of the slab"}, "top": {"eV_against_the_top_on_the_structures_mesh": 0.0, "parting_Si5–Si8_Å": 4.21, "bonded": "it lies clear of the slab"}}, "at_the_top": {"bonds_to_the_slab_Å": "none, and the nearest contact is 3.63 Å", "own_bonds_Å": {"Si1–H2": 1.5, "Si1–H3": 1.49, "Si1–H4": 1.49, "Si1–Si5": 2.33, "Si5–H6": 1.48, "Si5–H7": 1.49, "Si8–H9": 1.49, "Si8–H10": 1.49, "Si8–H11": 1.49}, "bader_charge_e": 0.3, "bader_charges_e": {"Si1": 2.19, "Si5": 1.18, "Si8": 1.98}, "work_function_eV": {"the_layer_alone": 5.66, "with_it": 4.97}, "moment_of_the_cell_μB": 0.34, "wavenumbers_cm-1": "124i 34 37 54 55 68 75 99 122 134 243 264 303 385 399 427 489 601 620 809 900 903 905 909 911 2135 2139 2161 2166 2183 2187 2195 2243", "to_the_nearest_spectators_Å": ["H2–Cl(l) 3.13", "H4–Cl(l) 3.25", "Si5–Cl(l) 3.65"], "structure_Å": "Si1 0.00 0.00 4.41; H2 0.19 1.36 3.82; H3 0.07 0.10 5.89; H4 -1.31 -0.55 3.98; Si5 1.70 -1.45 3.74; H6 1.84 -1.87 2.33; H7 2.99 -1.42 4.48; Si8 -0.03 -5.18 4.62; H9 0.11 -5.40 6.09; H10 -1.45 -4.98 4.20; H11 0.68 -6.22 3.82; Cl(l) 1.20 3.07 1.40; Cl(l) -1.84 -2.53 1.45; Cl(l) 0.63 0.03 0.57"}}, "notes": ["Si3H8* is bound differently on the clean face (Si to 1 Co; H to 1 Co (×3); Si to 1 Co and 1 Si (×2)), so the two faces' values are of unlike states.", "The top's structure and vibrations were found without spin. Its single point has spin, which lowers it by 0.04 eV in rev-vdW-DF2.", "The two faces' tops are bound in unlike ways, so their difference includes a change of path.", "In RPBE the reactant lies above the free molecule at this structure, so barriers and rates from that state mean little there."], "doubts": ["Some of these results are doubtful; see the notes after them."], "notes_on_the_results": {"doubts": ["Si3H8*, with the layer, moves an atom of the slab by about 1.15 Å, so it doesn't simply lie on the face as that was cut.", "On PET-MAD 45 of 112 starts of Si3H8* broke up, so it may split where it reaches the slab, as most of those starts put it in a ready hole in the layer. Its state is only the lowest that stayed whole.", "In rev-vdW-DF2 2 of 4 starts of Si3H8* on the clean face didn't stay as they were. The lowest of those became SiH3SiH2SiH2* + H*, 0.19 eV above the given state, which may be short-lived.", "On PET-MAD 58 of 112 starts of Si3H8* on the clean face broke up, so it may split as it lands. Its state is only the lowest that stayed whole.", "SiH3SiH2*, with the layer, moves an atom of the slab by about 1.12 Å, so it doesn't simply lie on the face as that was cut.", "SiH3*, with the layer, moves an atom of the slab by about 1.15 Å, so it doesn't simply lie on the face as that was cut.", "The top, with the layer, moves an atom of the slab by about 1.12 Å, so it doesn't simply lie on the face as that was cut.", "The top has a moment, but r²SCAN+rVV10 would make the whole slab a magnet. So that method ran without spin, and its energy includes rev-vdW-DF2's change with spin, of -0.04 eV."]}, "run_times": ["a search for a fragment's layers with the learned potential PET-MAD (114 atoms): 3,923 s on 16 vCPUs (AMD EPYC).", "anneals by molecular dynamics, and relaxations with a learned potential, and not DFT (106 atoms): 85 s on one shared H100.", "relaxations with a learned potential, and not DFT (106 atoms): 1 s on one shared H100.", "rev-vdW-DF2 relaxation of a slab in our DFT code, 4 runs (106 atoms): 100 to 143 s each on 16 vCPUs (AMD EPYC).", "rev-vdW-DF2 single point on a slab in our DFT code, with a search for lower electronic states, 5 runs (106 to 117 atoms): 41 to 1,283 s each on 16 vCPUs (AMD EPYC).", "a search for a fragment's poses with the learned potential PET-MAD (107 atoms): 1,563 s on 16 vCPUs (AMD EPYC).", "a search for a step's saddles with the learned potential PET-MAD, 2 runs (107 to 117 atoms): 1,217 to 2,524 s each on 16 vCPUs (AMD EPYC, Intel Xeon).", "a search for a fragment's poses among spectators with the learned potential PET-MAD (117 atoms): 1,541 s on 16 vCPUs (Intel Xeon).", "rev-vdW-DF2 search for a saddle and its ends in our DFT code, with the learned potential PET-MAD choosing the steps (117 atoms): 1,064 s on 16 vCPUs (AMD EPYC).", "r²SCAN+rVV10 single point on a slab in our DFT code, with a search for lower electronic states, 2 runs (106 to 117 atoms): 275 to 572 s each on 16 vCPUs (AMD EPYC, Intel Xeon).", "optB88-vdW single point on a slab in our DFT code, with a search for lower electronic states (106 atoms): 95 s on 16 vCPUs (AMD EPYC).", "RPBE single point on a slab in our DFT code, with a search for lower electronic states (106 atoms): 65 s on 16 vCPUs (AMD EPYC).", "optB88-vdW single point on a slab in our DFT code, with a search for lower electronic states (117 atoms): 618 s on 32 vCPUs (AMD EPYC).", "RPBE single point on a slab in our DFT code, with a search for lower electronic states (117 atoms): 967 s on 32 vCPUs (AMD EPYC).", "rev-vdW-DF2 force constants of an adsorbate by finite differences in our DFT code, 2 runs (117 atoms): 528 to 1,388 s each on 16 vCPUs (AMD EPYC, Intel Xeon)."]}